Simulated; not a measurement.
{"formula": "AgZn4Sn", "space_group": "F-43m", "property": "relaxed structure and formation energy", "method": {"name": "r²SCAN", "program": "dft", "known_error": "On alloys and other crystals with few anions or none in our tests, it missed measured formation enthalpies by 0.05 eV per atom and volumes by 1.5% on average. Its competing phases and elements may have used any of our builds. Put on one zero, their energies agreed within 0.13 meV per atom in nine of ten, but about one magnetic run in fifty ended in another state."}, "notes": ["A learned potential took the relaxation's first steps, and DFT finished it. No distortion of lower symmetry was looked for, except any that an order of spins or orbitals brings, so the crystal may be unstable against one.", "The values with spin–orbit coupling rest on a further run, with no atom moved. All the others leave it out.", "The hull is built from a list of measured and predicted phases of these elements, in the same method. Most of those were relaxed by a learned potential and then loosely by DFT, which in a few left the potential's cell as it was.", "In our tests the cohesive energies of 22 transition metals missed by 0.4 eV per atom on average, and a compound carries its elements' errors in proportion.", "The states at the Fermi level are averaged over about 0.1 eV.", "The formation energy is relative to fcc Ag, hcp Zn and grey Sn.", "Our list of phases has no other structure of this formula, so none was compared.", "r²SCAN puts grey tin, the reference for Sn, about 0.1 eV per atom too far below white tin, the metal (against the real difference in Mehl et al., arXiv:2010.07168). So a metal's formation energy can be about 0.1 eV too high for each Sn atom, as our fit to measured intermetallics also finds, with a wide scatter. That changes its energy above the hull only where elemental Sn is a competing phase."], "structure": {"cell": {"a": 7.403}, "sites": [["Ag", "4a", 0, 0, 0], ["Zn", "16e", 0.6259, 0.6259, 0.6259], ["Sn", "4c", 0.25, 0.25, 0.25]], "relaxed_in": "r²SCAN", "before_relaxation": {"source": "a calculated one from the Alexandria database", "space_group": "F-43m", "cell": {"a": 7.51}, "sites": [["Ag", "4a", 0, 0, 0], ["Zn", "16e", 0.6259, 0.6259, 0.6259], ["Sn", "4c", 0.25, 0.25, 0.25]]}}, "values": {"formation_energy_eV_per_atom": 0.113, "energy_above_hull_meV_per_atom": 142, "cohesive_energy_eV_per_atom": 1.89, "band_gap_eV": 0.0, "states_at_fermi_level_per_eV_per_atom": 0.28, "unenhanced_sommerfeld_coefficient_mJ_per_K2_per_mol_of_atoms": 0.65, "density_g_per_cm3": 7.99, "volume_Å3_per_atom": 16.91, "magnetic_order": "none", "formation_energy_with_spin_orbit_eV_per_atom": 0.115, "band_gap_with_spin_orbit_eV": 0.0, "states_at_fermi_level_with_spin_orbit_per_eV_per_atom": 0.27, "dimensions_of_bonding": 3, "is_polar": false, "nearest_neighbours_Å": {"Zn–Zn": 2.6, "Ag–Zn": 3.07, "Zn–Sn": 3.07}, "neighbours": {"Ag": "12 Zn at 3.07 Å and 4 Sn at 3.21 Å", "Zn": "6 Zn (3 at 2.60 and 3 at 2.64 Å), 3 Ag at 3.07 Å and 3 Sn at 3.07 Å [icosahedron]", "Sn": "12 Zn at 3.07 Å and 4 Ag at 3.21 Å"}, "lowest_mixture_of_other_formulas": [{"formula": "AgZn5", "space_group": "P-62m", "share_of_atoms": 0.667, "formation_energy_eV_per_atom": -0.032, "structure_is_from": "OQMD"}, {"formula": "AgZn2", "space_group": "Fd-3m", "share_of_atoms": 0.167, "formation_energy_eV_per_atom": -0.048, "structure_is_by_analogy": true}, {"formula": "Sn", "share_of_atoms": 0.167}], "energy_above_that_mixture_meV_per_atom": 142}, "notes_on_the_results": {"notes": ["No lower state came from starting with parallel spins."]}, "run_times": {"relaxation_and_ground_state": ["The learned potential PET-MAD, first guess at the structure, which DFT may not use (6 atoms): 12 s on 4 vCPUs (Intel Xeon).", "r²SCAN single point, 5 runs (6 atoms): from 6 s (7×7×7 k-mesh, light settings) to 10 s (1,024 k-points) on 4 vCPUs (Intel Xeon), summing to 41 s.", "r²SCAN relaxation (6 atoms, 7×7×7 k-mesh, 5 steps): 11 s on 4 vCPUs (Intel Xeon).", "r²SCAN single point with band energies (6 atoms, 432 k-points, bands at 83 k-points): 17 s on 4 vCPUs (Intel Xeon).", "r²SCAN single point with density of states (6 atoms, 6×6×6 k-mesh, 12×12×12 k-mesh for the density of states): 8 s on 4 vCPUs (Intel Xeon).", "r²SCAN+SOC single point with density of states (6 atoms, 6×6×6 k-mesh, 12×12×12 k-mesh for the density of states): 12 s on 16 vCPUs (Intel Xeon).", "Together these used 9.1 vCPU-minutes."]}}